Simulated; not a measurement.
{"formula": "CaSnGe2O6", "space_group": "C2/c", "property": "orbital make-up of the electronic states", "method": {"name": "r²SCAN, with Löwdin's projections of the states", "program": "our DFT code", "known_error": "In our tests on 61 crystals, our DFT code and VASP agreed within 0.05 eV on a centre and 1 point on a share nine times in ten, but another choice of orbitals often changes a share by 10 to 60% of itself, and typically moves a centre by 0.1 eV, or by 0.3 for an early metal's d and 0.7 for a metal's p."}, "notes": ["Our DFT code projects the states on free atoms' orbitals, made orthogonal by Löwdin's method, and our own script averages over energy, so counts and shares are approximate.", "A shell's centre is the mean energy of the middle 80% of its filled states, over all its element's atoms, and its marks are the means around their 10% and 90% points. Its count includes its share of the bonds, so a formally empty shell has one too.", "What a shell has below the lowest energy that is counted, as in the 2s bands of N, O and F, is left out, so its count can be short.", "Energies are from the valence-band top, and states are counted down to −12 eV, or −17 for Sn 5s and Ge 4s. A shell may have gaps between its marks, so its centre is a mean and needn't be a level. Weight in a distant band can pull a mark far out, and the centre too.", "The shares of the highest filled and the lowest empty state are means over any states that are degenerate with them. Those within 0.3 eV can differ, since a flatter band nearby can outweigh that state.", "The rest of the states lies in shells that aren't named, such as most elements' outer s, or in no orbital, as between the atoms. Most metals' empty p shells aren't projected on, so their neighbours' counts and shares take in part of that weight.", "The empty d shell of Ca is projected on for the shares, and not for the counts.", "The d shell of Ca is wide enough to take in part of the neighbours' states, so its weight in the filled states can be too high.", "These states are calculated without spin–orbit coupling, which would split Sn 5p.", "The remaining notes are on the crystal's structure and ground state.", "The gap in r²SCAN is typically 20 to 30% too narrow, by our tests."], "structure": {"cell": {"a": 10.773, "b": 9.834, "c": 5.552, "beta": 103.75}, "sites": [["Ca", "4e", 0, 0.167, 0.25], ["Sn", "4e", 0, 0.6148, 0.25], ["Ge", "8f", 0.2143, 0.1056, 0.77], ["O", "8f", 0.1051, 0.2292, 0.6371], ["O", "8f", 0.134, 0.3319, 0.1375], ["O", "8f", 0.1627, -0.0155, 0.5122]], "relaxed_in": "r²SCAN", "starting_structure": "a calculated one from the Alexandria database"}, "values": {"filled_shells": {"Sn 5s": {"electrons_per_atom": 1.6, "centre_eV": -4.01, "lower_mark_eV": -8.5, "upper_mark_eV": -0.3}, "Sn 5p": {"electrons_per_atom": 1.1, "centre_eV": -3.94, "lower_mark_eV": -6.8, "upper_mark_eV": -0.6}, "Ge 4s": {"electrons_per_atom": 0.5, "centre_eV": -9.15, "lower_mark_eV": -10.7, "upper_mark_eV": -6.2}, "Ge 4p": {"electrons_per_atom": 1.0, "centre_eV": -5.98, "lower_mark_eV": -8.3, "upper_mark_eV": -3.8}, "O 2p": {"electrons_per_atom": 5.1, "centre_eV": -4.29, "lower_mark_eV": -7.6, "upper_mark_eV": -2.5}}, "shares_within_0.3_eV_of_the_valence_band_top_percent": {"Sn 5s": 49, "O 2p": 32, "Sn 5p": 12, "Ge 4p": 2, "Ge 4s": 1, "Ca 3d": 1, "the rest": 4}, "shares_within_0.3_eV_of_the_conduction_band_bottom_percent": {"Ge 4s": 23, "Sn 5p": 22, "O 2p": 21, "Ge 4p": 7, "Ca 3d": 3, "Sn 5s": 1, "the rest": 24}, "shares_of_the_highest_filled_state_percent": {"Sn 5s": 52, "O 2p": 31, "Sn 5p": 13, "Ge 4p": 1, "Ca 3d": 1, "the rest": 3}, "shares_of_the_lowest_empty_state_percent": {"Sn 5p": 25, "Ge 4s": 22, "O 2p": 20, "Ge 4p": 6, "Ca 3d": 1, "Sn 5s": 1, "the rest": 24}}, "ground_state": {"method": "r²SCAN", "program": "our DFT code", "energy_above_hull_meV_per_atom": 105, "magnetic_order": "none"}, "run_times": {"this_property": ["Our DFT code, r²SCAN single point with density of states, 2 runs (20 atoms, 80 k-points, 704-point k-mesh for the density of states): 33 to 35 s each on 16 vCPUs (AMD EPYC).", "Of these, the runs added for the analysis of the shells (methods run: r²SCAN) used 8.8 vCPU-minutes.", "Of these, the runs added for the analysis of the band edges (methods run: r²SCAN) used 9.3 vCPU-minutes.", "A calculation may also rest on runs that weren't added for it."]}}